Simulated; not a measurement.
{"formula": "RbZn(SO4)Cl", "space_group": "P2_1/c", "property": "Bader charges", "method": {"name": "r²SCAN, with Bader's analysis of the density", "program": "our DFT code", "known_error": "In our tests on over 100 crystals, our DFT code's and VASP's mean charges of an element differed by 0.01 e in the median, and by about 0.3 e at most, in perchlorates, where our DFT code's match a calculation with all the electrons."}, "notes": ["A Bader charge is not an oxidation state: in a salt it's usually smaller, and in an alloy it also counts how the atoms share the space.", "Our own script averages the atoms' charges, and gives any maximum of the density on a bond between two like atoms of a non-metal or metalloid to those atoms.", "The remaining notes are on the crystal's structure and ground state.", "The gap in r²SCAN is typically 20 to 30% too narrow, by our tests."], "structure": {"cell": {"a": 7.265, "b": 9.65, "c": 8.388, "beta": 95.95}, "sites": [["Rb", "4e", 0.138, 0.0783, 0.3033], ["Zn", "4e", 0.4058, 0.696, 0.457], ["S", "4e", 0.3974, 0.0712, 0.7347], ["Cl", "4e", 0.1252, 0.6835, 0.5289], ["O", "4e", 0.2147, 0.0575, 0.6496], ["O", "4e", 0.3888, 0.1683, 0.8729], ["O", "4e", 0.4757, 0.5641, 0.2955], ["O", "4e", 0.465, 0.6234, 0.8712]], "relaxed_in": "r²SCAN", "starting_structure": "a measured one from the Crystallography Open Database"}, "values": {"mean_charges_e": {"Rb": 0.91, "Zn": 1.35, "S": 4.08, "Cl": -0.68, "O": -1.41}, "mean_basin_volumes_Å3": {"Rb": 27.4, "Zn": 11.4, "S": 3.5, "Cl": 36.1, "O": 16.8}}, "ground_state": {"method": "r²SCAN", "program": "our DFT code", "energy_above_hull_meV_per_atom": 0, "magnetic_order": "none"}, "run_times": {"this_property": ["Our DFT code, r²SCAN single point with Bader charges (32 atoms, 72 k-points): 24 s on 16 vCPUs (AMD EPYC)."]}}